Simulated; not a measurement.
{"formula": "AgCoO2", "space_group": "P6_3/mmc", "property": "point defect", "of": {"defect": "S on O's site"}, "method": {"name": "r²SCAN supercell at one k-point, searched from several starting structures in PBEsol, corrected for its size, and set against HSE06's band edges", "program": "VASP 6.6.1, with our DFT code for the band edges and the permittivity, and pydefect 0.10.1 for the correction"}, "notes": ["Charges from +2 to −2 were calculated, in a supercell of 96 atoms whose images lie 9.9 Å apart. There, at one mean-value k-point, away from Γ, VASP relaxed 15 defect structures with PBEsol, and then, with r²SCAN, the best at each charge that the defect held. A relaxation stops, often at its first step in the second functional, once it is predicted to gain under 4 meV more in the first or 8 meV in the second, and that gain is counted. One that runs out of steps may have up to 50 meV left. The size correction (after Kumagai and Oba) uses a static permittivity of 11.3 to 13.0 by axis.", "O₂ is taken as no richer than at 1000 K and 1 bar, and all else is at 0 K.", "The remaining notes are on the crystal's structure and ground state.", "r²SCAN puts Cu's and Ag's filled d levels too high, so such a compound's gap is typically 0.8 to 1.5 eV too narrow, and can close."], "values": {"host_band_gap_eV": 2.76, "stable_charges": [0], "transition_levels": [], "formation_energy_with_fermi_level_at_valence_band_top_eV": {"0": 3.56}, "formation_energy_with_fermi_level_in_mid_gap_eV": 3.56, "growth_for_these_energies": {"favours_the_defect": "most", "chemical_potentials_from_elements_at_0_K_eV": {"S": -2.37, "O": -1.21}, "in_equilibrium_with": ["elemental Ag", "solid Co₃O₄ from the Materials Project", "solid Ag₃SO₄ from our own calculations"]}}, "structure": {"cell": {"a": 2.859, "c": 12.282}, "sites": [["Ag", "2c", "1/3", "2/3", 0.25], ["Co", "2a", 0, 0, 0], ["O", "4f", "1/3", "2/3", 0.0778]], "relaxed_in": "r²SCAN", "starting_structure": "a calculated one from the Materials Project"}, "ground_state": {"method": "r²SCAN", "program": "our DFT code", "energy_above_hull_meV_per_atom": 0, "magnetic_order": "none"}, "notes_on_the_results": {"notes": ["Aligned by the mean electrostatic potential, HSE06's valence-band top lies 1.18 eV below r²SCAN's, and its conduction-band bottom 0.53 eV above r²SCAN's, whose gap is 1.06 eV with the supercell's settings. Unless it is said below, a deep level stays put while those edges move, so its depth changes by that edge's shift.", "The defect is neutral at every Fermi level, with no level in the gap.", "At a charge of 0, it has 3 Co at 2.11 Å and 1 Ag at 2.21 Å, where O had 3 Co at 1.91 Å and 1 Ag at 2.12 Å.", "An electron that might trap itself beside it wasn't sought. Only the nearest neighbours are listed, so longer bonds may be left out. The host's Co may turn high-spin beside a defect, which wasn't sought, so lower states may have been missed. HSE06 may make the gap of a non-magnetic compound of Co far too wide, as it does pyrite's by over 1 eV, so levels may lie nearer one edge or both than is given. The edges' error also passes into the formation energies of charged states, and of those with a shallow or localised carrier."], "on_the_method": {"known_error": "This sort of defect wasn't checked systematically, but donors' levels deeper than 0.1 eV were 0.4 eV from measured ones on average, and anion vacancies' 0.6 eV; formation energies were 0.5 eV off for Schottky and Frenkel pairs, nearly all in halides, and a like calculation of neutral oxygen vacancies was 0.8 eV off."}}, "run_times": {"this_property": ["Our DFT code, r²SCAN single point (8 atoms, 128 k-points): 3 s on 4 vCPUs (AMD EPYC 9R45).", "Our DFT code, HSE06 single point with band energies (8 atoms, 300 k-points, bands at 4 k-points): 50 s on 16 vCPUs (Intel Xeon).", "Our DFT code, r²SCAN single point with band energies (8 atoms, 300 k-points, bands at 4 k-points): 6 s on 4 vCPUs (Intel Xeon).", "Our DFT code, r²SCAN DFPT Γ-point phonons, permittivity and Born charges with their ground state (8 atoms, 363 k-points, further k-points of its own for the field's response): 21 s on 16 vCPUs (AMD EPYC).", "pydefect, finite-size charge corrections, 13 runs: 2 to 3 s each on 4 vCPUs, summing to 32 s.", "Its runs, timed or not, include those on the perfect crystal, and any on an element, but not those behind its hull of competing phases."]}}